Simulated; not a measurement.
{"formula": "Sr3GaBi", "space_group": "C2/m", "property": "relaxed structure and formation energy", "method": {"name": "r²SCAN+rVV10", "program": "dft"}, "notes": ["A learned potential took the relaxation's first steps, and DFT finished it. No distortion of lower symmetry was looked for, except any that an order of spins or orbitals brings, so the crystal may be unstable against one.", "The values with spin–orbit coupling rest on a further run, with no atom moved and the spins started along c. All the others leave it out.", "Without spin–orbit coupling, which lowers free atoms of Tl, Pb, Bi and Po, the cohesive energy is too high.", "The states at the Fermi level are averaged over about 0.1 eV.", "A label such as Sr1 counts that element's sites, in the structure's order."], "values": {"formation_energy_eV_per_atom": -0.682, "cohesive_energy_eV_per_atom": 2.96, "band_gap_eV": 0.0, "states_at_fermi_level_per_eV_per_atom": 0.25, "unenhanced_sommerfeld_coefficient_mJ_per_K2_per_mol_of_atoms": 0.58, "density_g_per_cm3": 4.86, "volume_Å3_per_atom": 36.98, "magnetic_order": "antiferromagnetic", "kind_of_order_is_decided_in_this_method": false, "net_moment_μB_per_formula_unit": 0.0, "formation_energy_with_spin_orbit_eV_per_atom": -0.675, "band_gap_with_spin_orbit_eV": 0.0, "states_at_fermi_level_with_spin_orbit_per_eV_per_atom": null, "dimensions_of_bonding": 3, "is_polar": false, "nearest_neighbours_Å": {"Ga–Ga": 2.79, "Sr–Ga": 3.16, "Sr–Bi": 3.35}, "neighbours": {"Sr1": "4 Bi (2 at 3.48 and 2 at 3.64 Å), 9 Sr (1 at 3.56 and 8 at 4.30 to 4.53 Å) and 1 Ga at 3.60 Å", "Sr2": "3 Ga (2 at 3.42 and 1 at 3.44 Å), 3 Bi (1 at 3.44 and 2 at 3.50 Å) and 6 Sr (2 at 3.87, 2 at 4.16 and 2 at 4.31 Å)", "Sr3": "3 Ga (1 at 3.16 and 2 at 3.20 Å), 1 Bi at 3.35 Å and 10 Sr at 3.87 to 4.58 Å", "Ga": "2 Ga at 2.79 Å (108° apart) and 7 Sr at 3.16 to 3.60 Å", "Bi": "8 Sr at 3.35 to 3.64 Å"}, "energy_above_hull_meV_per_atom": null}, "structure": {"cell": {"a": 17.622, "b": 4.531, "c": 9.304, "beta": 95.39}, "sites": [["Sr", "4i", 0.05, 0, 0.1754], ["Sr", "4i", 0.2417, 0, 0.8119], ["Sr", "4i", 0.392, 0, 0.4366], ["Ga", "4i", 0.2127, 0, 0.4409], ["Bi", "4i", 0.3921, 0, 0.0766]], "relaxed_in": "r²SCAN+rVV10", "before_relaxation": {"source": "a calculated one from the Alexandria database", "space_group": "C2/m", "cell": {"a": 17.66, "b": 4.614, "c": 9.412, "beta": 94.7}, "sites": [["Sr", "4i", 0.0503, 0, 0.1775], ["Sr", "4i", 0.2413, 0, 0.8131], ["Sr", "4i", 0.3919, 0, 0.4363], ["Ga", "4i", 0.2122, 0, 0.4374], ["Bi", "4i", 0.3927, 0, 0.0754]]}}, "notes_on_the_results": {"notes": ["The energy above the hull has no value, since the competing phases weren't searched for spins that no one atom holds, which could lower them too. Nor were the elements, so the formation energy may be too low. The crystal's state without spin lies at least 116 meV per atom above the hull, by our list of measured and predicted phases in the same method, and perhaps much more.", "The formation energy is relative to fcc Sr (ferromagnetic in r²SCAN+rVV10, unlike the real metal; the moments lower that metal by about 8 meV per Sr atom), α-Ga and rhombohedral Bi.", "The magnetic order is undecided, since the lowest states are too close to rank with confidence. The spin density's absolute value adds up to 0.73 μB per formula unit, and the moments within atomic spheres, without their signs, to 0.11. Before it's relaxed, this state lies 6.0 meV per atom below the one without spin. DFT often gives a metal weak moments that the real one lacks, so this one's may not be real.", "The lowest ferrimagnetic state lies 0.3 meV per atom above this one, with the full k-points and before either is relaxed.", "It has no gap, as the valence and conduction bands overlap, by at least 0.22 eV.", "With spin–orbit coupling it has no gap, as the valence and conduction bands overlap by at least 0.24 eV. Without it there is none, as they overlap by at least 0.22 eV. The two overlaps come from different k-points, so a change in them needn't all be the coupling's.", "No value is given for the states at the Fermi level with spin–orbit coupling, since the states vary too steeply with energy there for an average to describe them."], "on_the_method": {"known_error": "On compounds with a large volume per atom in our tests, it missed measured formation enthalpies by 0.06 eV per atom and volumes by 1.7% on average. Its competing phases and elements may have used any of our builds. Put on one zero, their energies agreed within 0.13 meV per atom in nine of ten, but about one magnetic run in fifty ended in another state."}}, "run_times": {"relaxation_and_ground_state": ["The learned potential PET-MAD, first guess at the structure, which DFT may not use (10 atoms): 11 s on 4 vCPUs (Intel Xeon).", "r²SCAN+rVV10 single point, 2 runs (10 atoms): 28 s (96 k-points, light settings) and 49 s (24 k-points, spin-polarised) on 4 vCPUs (Intel Xeon).", "r²SCAN+rVV10 single point (10 atoms, 96 k-points, spin-polarised, light settings): 9 s on 16 vCPUs (AMD EPYC).", "r²SCAN+rVV10 relaxation, 2 runs (10 atoms): 14 s (270 k-points, 2 steps) and 27 s (108 k-points, 6 steps) on 16 vCPUs.", "r²SCAN+rVV10 single point, 20 runs: from 18 s (10 atoms, 48 k-points, light settings) to 4.0 min (10 atoms, 288 k-points, spin-polarised) on 4 vCPUs (Intel Xeon), summing to 31 min.", "r²SCAN+rVV10 single point, 2 runs (spin-polarised): 65 s (10 atoms, 640 k-points) and 2.9 min (20 atoms, 144 k-points) on 16 vCPUs (Intel Xeon).", "r²SCAN+rVV10 relaxation, 2 runs (20 atoms, spin-polarised): 67 s (144 k-points, 3 steps) and 1.9 min (54 k-points, 6 steps) on 16 vCPUs (Intel Xeon).", "r²SCAN+rVV10 single point with band energies, 3 runs (20 atoms, 144 k-points, spin-polarised): from 56 s (bands at 31 k-points) to 3.5 min (bands at 109 k-points) on 16 vCPUs (Intel Xeon), summing to 6.4 min.", "r²SCAN+rVV10 single point with density of states (20 atoms, 40 k-points, 320-point k-mesh for the density of states, spin-polarised): 74 s on 16 vCPUs (Intel Xeon).", "r²SCAN+rVV10+SOC single point with density of states (20 atoms, 40 k-points, 320-point k-mesh for the density of states): 50 min on 16 vCPUs (Intel Xeon).", "r²SCAN+rVV10+SOC single point with band energies (20 atoms, 40 k-points, bands at 12 k-points): 17 min on 16 vCPUs (Intel Xeon).", "Together these used 24 vCPU-hours."]}}